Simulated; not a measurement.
{"formula": "GdMg2MnH8", "space_group": "P-3m1", "property": "Bader charges", "method": {"name": "r²SCAN, with Bader's analysis of the density", "program": "our DFT code", "known_error": "In our tests on over 100 crystals, our DFT code's and VASP's mean charges of an element differed by 0.01 e in the median, and by about 0.3 e at most, in perchlorates, where our DFT code's match a calculation with all the electrons."}, "notes": ["Sites are numbered by element in the order of the structure's list, and are given only where an element's atoms differ by 0.05 e or more.", "A Bader charge is not an oxidation state: in a salt it's usually smaller, and in an alloy it also counts how the atoms share the space.", "Our own script averages the atoms' charges, and gives any maximum of the density on a bond between two like atoms of a non-metal or metalloid to those atoms.", "The remaining notes are on the crystal's structure and ground state.", "r²SCAN can choose the wrong magnetic order, or give one to a crystal that really has none."], "caution": "The crystal's structure or ground state is in some doubt; see the notes after the results.", "values": {"mean_charges_e": {"Gd": 1.89, "Mg": 1.66, "Mn": 0.11, "H": -0.67}, "charges_of_unlike_sites_e": {"H1": -0.72, "H2": -0.65}, "mean_basin_volumes_Å3": {"Gd": 16.9, "Mg": 5.3, "Mn": 11.5, "H": 8.0}}, "structure": {"cell": {"a": 4.484, "c": 5.92}, "sites": [["Gd", "1a", 0, 0, 0], ["Mg", "2d", "1/3", "2/3", 0.381], ["Mn", "1b", 0, 0, 0.5], ["H", "2d", "1/3", "2/3", 0.0474], ["H", "6i", 0.1648, 0.8352, 0.6653]], "relaxed_in": "r²SCAN", "starting_structure": "a calculated one from the Alexandria database"}, "ground_state": {"method": "r²SCAN", "program": "our DFT code", "energy_above_hull_meV_per_atom": 8, "magnetic_order": "ferromagnetic", "kind_of_order_is_decided_in_this_method": false}, "notes_on_the_results": {"notes": ["The remaining notes are on the crystal's structure and ground state.", "The magnetic order is undecided, since the lowest states are too close to rank with confidence.", "The gap depends on the order: in r²SCAN and on the same k-points, another state, with opposed spins and no net moment, has a gap that is 0.27 eV wider.", "At its size, the gap in r²SCAN is typically 20 to 40% too narrow, by our tests, and can be under half the real one."]}, "run_times": {"this_property": ["Our DFT code, r²SCAN single point with Bader charges (12 atoms, 576 k-points, spin-polarised): 28 s on 4 vCPUs (Intel Xeon)."]}}